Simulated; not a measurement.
{"formula": "NaGaSn2Br6", "space_group": "R3", "property": "effective masses", "method": {"name": "r²SCAN+rVV10 without spin–orbit coupling or phonons, as the bare bands' conductivity masses, averaged over each edge's carriers at 300 K", "program": "The DFT code and BoltzTraP2 26.3.1", "known_error": "In our tests against HSE06 with spin–orbit coupling, r²SCAN's mean masses were 8% off for the electrons of 12 semiconductors and 13% off for the holes of nine, which were mostly too light."}, "notes": ["A carrier's mass is the harmonic mean over directions.", "The distance to the next band is the least at one k-point, among the states within 0.1 eV of the edge.", "Spin–orbit coupling on its heavy atoms can change the masses markedly.", "Coordinates of k are in the reciprocal axes of the conventional cell.", "The remaining notes are on the crystal's structure and ground state.", "The gap of a halide in r²SCAN+rVV10 is typically 25 to 35% too narrow, by our tests.", "With spin–orbit coupling a gap in r²SCAN+rVV10 is usually too narrow, so it needn't be nearer the real one than the gap without."], "values": {"electron_mass_mₑ": 1.1, "electron_masses_by_direction_mₑ": {"in the ab plane": 1.2, "along c": 0.92}, "electron_density_of_states_mass_mₑ": 4.2, "effective_density_of_conduction_states_at_300_K_per_cm3": 2.2e+20, "conduction_bottom_at": "near k = (0.07, 0.19, 0.39)", "distance_to_the_next_conduction_band_eV": 0.0, "hole_mass_mₑ": 0.75, "hole_masses_by_direction_mₑ": {"in the ab plane": 0.59, "along c": 1.7}, "hole_density_of_states_mass_mₑ": 0.76, "effective_density_of_valence_states_at_300_K_per_cm3": 1.6e+19, "valence_top_at": "Γ", "distance_to_the_next_valence_band_eV": 0.34}, "structure": {"cell": {"a": 7.789, "c": 19.247}, "sites": [["Na", "3a", 0, 0, 0], ["Ga", "3a", 0, 0, 0.4898], ["Sn", "3a", 0, 0, 0.199], ["Sn", "3a", 0, 0, 0.6917], ["Br", "9b", 0.0234, 0.2999, 0.6019], ["Br", "9b", 0.0644, 0.69, 0.7747]], "relaxed_in": "r²SCAN+rVV10", "starting_structure": "a calculated one from the Alexandria database"}, "ground_state": {"method": "r²SCAN+rVV10", "program": "dft", "energy_above_hull_meV_per_atom": 93, "magnetic_order": "none"}, "run_times": {"this_property": ["r²SCAN+rVV10 single point with band energies, 2 runs (10 atoms, 3×3×3 k-mesh): 6 s (bands at 1 k-point) and 18 s (bands at 30 k-points) on 4 vCPUs (Intel Xeon).", "r²SCAN+rVV10 single point with band energies, 5 runs (10 atoms, 3×3×3 k-mesh): from 17 s (bands at 107 k-points) to 43 s (bands at 320 k-points) on 16 vCPUs (Intel Xeon), summing to 1.9 min.", "BoltzTraP2, band interpolation and Boltzmann transport (10 atoms, 5 bands, 593 irreducible k-points): 20 s on 4 vCPUs (AMD EPYC).", "Together these used 34 vCPU-minutes."]}}